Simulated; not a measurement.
{"formula": "C14H10N2O", "space_group": "P2_1", "property": "relaxed structure and formation energy", "method": {"name": "r²SCAN+rVV10", "program": "dft", "known_error": "On molecular and organic crystals with hydrogen in our tests, none with a Hubbard U, it put 14 formation energies 0.1 eV per atom below their measured enthalpies, and made volumes 5% too small, on average. Its competing phases and elements may have used any of our builds. Put on one zero, their energies agreed within 0.13 meV per atom in nine of ten, but about one magnetic run in fifty ended in another state."}, "notes": ["The hull is built from a list of measured and predicted phases of these elements, in the same method. Most of those were relaxed by a learned potential and then loosely by DFT, which in a few left the potential's cell as it was.", "The formation energy leaves out zero-point energy, which matters with so much hydrogen.", "The cohesive energy is relative to free atoms, and not to free molecules.", "An organic compound can lie far above the hull and still keep, since its bonds change only over high barriers.", "The groups are judged by their atoms' distances, and leave out bonds to metals.", "A label such as C1 counts that element's sites, in the structure's order.", "The formation energy is relative to graphite, H₂ molecules, O₂ molecules and N₂ molecules.", "Our list of phases has no other structure of this formula, so none was compared.", "In a crystal of molecules, the gap in r²SCAN+rVV10 was typically 35 to 45% narrower than by G₀W₀ in our tests."], "values": {"formation_energy_eV_per_atom": -0.017, "energy_above_hull_meV_per_atom": 236, "cohesive_energy_eV_per_atom": 5.34, "band_gap_eV": 2.3, "gap_is_direct": false, "least_direct_gap_eV": 2.32, "density_g_per_cm3": 1.37, "volume_Å3_per_atom": 10.0, "magnetic_order": "none", "covalent_groups_of_non_metals_per_formula_unit": {"C14H10N2O": 1}, "dimensions_of_bonding": 0, "is_polar": true, "nearest_neighbours_Å": {"H–O": 1.01, "C–H": 1.08, "C–N": 1.16, "C–O": 1.33, "C–C": 1.38}, "neighbours": {"C1 and C11": "3 C at 1.40 to 1.43 Å", "C2, C4, C5, C6, C8, C9, C10 and C12": "1 H at 1.08 to 1.09 Å and 2 C at 1.38 to 1.41 Å (C–C–C 119 to 121°)", "C3": "1 O at 1.33 Å and 2 C at 1.40 and 1.42 Å", "C7": "1 H at 1.09 Å, 1 N at 1.30 Å and 1 C at 1.43 Å (N–C–C 121°)", "C13": "1 N at 1.16 Å and 1 C at 1.42 Å (N–C–C 178°)", "C14": "1 N at 1.39 Å and 2 C at 1.40 and 1.41 Å", "H1, H2, H3, H5, H6, H7, H8, H9 and H10": "1 C at 1.08 to 1.09 Å", "H4": "1 O at 1.01 Å, facing 1 N at 1.68 Å (O–H···N 148°)", "O": "1 H at 1.01 Å and 1 C at 1.33 Å", "N1": "2 C at 1.30 and 1.39 Å (121° apart)", "N2": "1 C at 1.16 Å"}, "lowest_mixture_of_other_formulas": [{"formula": "C", "share_of_atoms": 0.5}, {"formula": "NH3·H2O", "space_group": "Pbca", "share_of_atoms": 0.259, "formation_energy_eV_per_atom": -0.675}, {"formula": "NH3", "space_group": "P2_13", "share_of_atoms": 0.148, "formation_energy_eV_per_atom": -0.365, "structure_is_from": "the Materials Project"}, {"formula": "CH4", "space_group": "I-43m", "share_of_atoms": 0.093, "formation_energy_eV_per_atom": -0.258, "structure_is_from": "the Materials Project"}], "energy_above_that_mixture_meV_per_atom": 236}, "structure": {"cell": {"a": 4.566, "b": 15.547, "c": 7.613, "beta": 92.39}, "sites": [["C", "2a", 0.0255, 0, 0.1648], ["C", "2a", 0.0467, 0.7127, 0.3074], ["C", "2a", 0.1178, 0.0392, 0.3259], ["C", "2a", 0.1574, 0.0247, 0.0089], ["C", "2a", 0.134, 0.7438, 0.146], ["C", "2a", 0.1653, 0.7479, 0.4612], ["C", "2a", 0.1937, 0.434, 0.8427], ["C", "2a", 0.3326, 0.1034, 0.3257], ["C", "2a", 0.371, 0.0875, 0.0105], ["C", "2a", 0.3425, 0.8082, 0.1367], ["C", "2a", 0.3763, 0.8129, 0.4532], ["C", "2a", 0.4545, 0.1273, 0.1697], ["C", "2a", 0.4911, 0.3467, 0.3897], ["C", "2a", 0.4708, 0.8438, 0.2906], ["H", "2a", 0.1124, 0.1613, 0.6875], ["H", "2a", 0.0875, 0.9932, 0.8869], ["H", "2a", 0.0341, 0.7174, 0.0259], ["H", "2a", 0.1436, 0.4703, 0.5498], ["H", "2a", 0.0963, 0.7256, 0.5878], ["H", "2a", 0.2466, 0.407, 0.9725], ["H", "2a", 0.4052, 0.1321, 0.4496], ["H", "2a", 0.4036, 0.8317, 0.0093], ["H", "2a", 0.4757, 0.1054, 0.8907], ["H", "2a", 0.379, 0.6771, 0.8284], ["O", "2a", -0.0064, 0.5162, 0.5217], ["N", "2a", 0.3179, 0.4081, 0.702], ["N", "2a", 0.3781, 0.3722, 0.261]], "relaxed_in": "r²SCAN+rVV10", "before_relaxation": {"source": "a measured one from the Crystallography Open Database", "space_group": "P2_1", "cell": {"a": 4.767, "b": 16.19, "c": 7.671, "beta": 93.3}, "sites": [["C", "2a", 0.006, 0, 0.1696], ["C", "2a", 0.0873, 0.7177, 0.3088], ["C", "2a", 0.0982, 0.0398, 0.3255], ["C", "2a", 0.1256, 0.0239, 0.0142], ["C", "2a", 0.1635, 0.7482, 0.1523], ["C", "2a", 0.2023, 0.7511, 0.46], ["C", "2a", 0.2044, 0.4352, 0.8361], ["C", "2a", 0.2999, 0.1012, 0.3223], ["C", "2a", 0.332, 0.0842, 0.014], ["C", "2a", 0.3607, 0.8116, 0.1418], ["C", "2a", 0.396, 0.8152, 0.4527], ["C", "2a", 0.4118, 0.1229, 0.1694], ["C", "2a", 0.4758, 0.3483, 0.3888], ["C", "2a", 0.482, 0.8454, 0.2946], ["H", "2a", 0.0417, 0.1748, 0.6877], ["H", "2a", 0.0652, 0.9988, 0.9096], ["H", "2a", 0.0818, 0.726, 0.0497], ["H", "2a", 0.1174, 0.4817, 0.5348], ["H", "2a", 0.1516, 0.7311, 0.5674], ["H", "2a", 0.2592, 0.4115, 0.9431], ["H", "2a", 0.3594, 0.1279, 0.4253], ["H", "2a", 0.4101, 0.8309, 0.0336], ["H", "2a", 0.415, 0.0983, 0.9113], ["H", "2a", 0.4547, 0.6648, 0.8303], ["O", "2a", 0.0028, 0.5192, 0.5203], ["N", "2a", 0.3182, 0.4093, 0.6972], ["N", "2a", 0.3736, 0.3732, 0.2608]]}}, "measured": ["Measured at an unlisted temperature: a = 4.767 Å, b = 16.190 Å, c = 7.671 Å and β = 93.30° (Xia et al., Acta Crystallographica E, 2008; COD 2218382). The relaxed volume is 8.6% smaller. In the measured cell, the relaxed fractional coordinates put every atom but H within 0.23 Å of its measured place, and every H within 0.42 Å. A measured place of H is often rough, above all where it was found with X-rays, which hardly see H and put it too near the atom that it is bonded to."], "notes_on_the_results": {"notes": ["DFT reaches this structure both by itself and after a learned potential has taken the relaxation's first steps. No distortion of lower symmetry was looked for, except any that an order of spins or orbitals brings, so the crystal may be unstable against one.", "Its volume ends 9% smaller than in the measured structure from which it began. The calculation leaves out thermal and zero-point expansion.", "The strongest bonds, judged by their lengths, form separate C₁₄H₁₀ON₂ groups, and the shortest contact between those is H–H at 2.31 Å. Between atoms other than H it is C–C at 3.14 Å.", "No moments survive from a start with parallel spins.", "The band gap is indirect, from the zone-boundary point k = (0.5, 0, 0) to a point near k = (0.45, 0.08, −0.38). The least direct gap lies at a point near k = (0.47, 0, −0.33). Here k is in the reciprocal axes of the conventional cell."]}, "run_times": {"relaxation_and_ground_state": ["The learned potential PET-MAD, first guess at the structure, which DFT may not use (54 atoms): 27 s on 4 vCPUs (AMD EPYC).", "r²SCAN+rVV10 single point, 2 runs (54 atoms, 16 k-points, spin-polarised): 18 to 23 s each on 16 vCPUs (Intel Xeon).", "r²SCAN+rVV10 relaxation, 3 runs (54 atoms): from 16 s (80 k-points, 2 steps) to 60 s (16 k-points, 14 steps) on 16 vCPUs, summing to 2.0 min.", "r²SCAN+rVV10 single point with band energies, 3 runs (54 atoms, 20 k-points): from 15 s (bands at 12 k-points) to 24 s (bands at 41 k-points) on 16 vCPUs (Intel Xeon), summing to 60 s.", "Together these used 60 vCPU-minutes."]}}